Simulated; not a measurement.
{"material": "amorphous Hf₈₄Si₁₆ oxide", "family": "amorphous high-κ oxides", "design": {"base": "Hf", "second": "Si", "second_percent": 16, "third": null, "third_percent": 0, "fourth": null, "fourth_percent": 0, "nitrogen": 0}, "nominal_atomic_percent": {"Hf": 28.0, "O": 66.67, "Si": 5.33}, "method": "One cell of this glass, which learned potentials quenched from the melt and DFT then relaxed. One cell's values scatter about the glass's. Springs kept the hot anions from pairing. So fast a quench leaves more disorder than a real glass has, and the composition may really crystallise or unmix. VASP then calculated the cells in r²SCAN+rVV10 at one k-point, without spin. A cell counts as relaxed if no force is over 0.15 eV/Å. A learned potential proposes how the ions follow a strain or a field, and directions in which it slides are pinned. That can leave one cell's modulus a fifth too high. The moduli are Voigt's averages, an upper bound. Neighbours are counted within 1.32 times the cation's usual distance to its three nearest anions, and their means are over the cations. The mean bond length averages each kind of bond's median. The formation energy is from the elements' crystals and molecules, whose runs had their own cutoff and k-meshes, with no correction. The electrons' responses are plain r²SCAN's. The spectrum is of independent electrons on a finer mesh, with the empty bands raised by HSE06's shift. Tauc's line is fitted where α is 30,000 to 200,000 per cm, and no gap is given where it ends well below the cells' lowest transitions. The index is at 633 nm, from ε∞ in a finite field, with that spectrum's dispersion.", "check_against_measurements": {"summary": "Against measurements on dense films and bulk glasses of oxides and oxynitrides, this method's mean error, and its root-mean-square error in a change, were: density 1% low and 5% (45 cases); Young's modulus 18% low and 21% (29 cases); index 1% high and 3% (34 cases); dielectric constant κ 3% low and 37% (76 cases); Tauc gap 13% low and 23% (31 cases, and 1 with no value). Over amorphous materials of all sorts, they were 1% high and 2% for 50 bond lengths, and 1% high and 13% for 53 coordination numbers. No formation energy or thermal conductivity was compared.", "properties": {"density": {"bar": "met", "least_change_taken_as_resolved": "12%"}, "Young's modulus": {"bar": "missed, with an error in a change of 21% (23% among films), against a bar of 11% and 64% for predicting no change", "least_change_taken_as_resolved": "26%"}, "refractive index": {"bar": "missed, with an error in a change of 4.1% among films, against a bar of 3.5% and 19% for predicting no change", "least_change_taken_as_resolved": "7%"}, "dielectric constant κ": {"bar": "missed, with an error in a change of 37% (45% among films), against a bar of 15% and 90% for predicting no change", "least_change_taken_as_resolved": "57%"}, "Tauc gap": {"bar": "missed, with an error in a change of 23%, against a bar of 9% and 39% for predicting no change", "least_change_taken_as_resolved": "26%"}, "mean bond length": {"bar": "missed, with an error in a change of 2.7% among films, against a bar of 2% and 22% for predicting no change", "least_change_taken_as_resolved": "4%"}, "mean coordination number": {"bar": "missed, with an error in a change of 13% (15% among films), against a bar of 10% and 69% for predicting no change", "least_change_taken_as_resolved": "17%"}}}, "atoms_in_the_cell": {"Hf": 28, "O": 66, "Si": 5}, "density_g_per_cm3": 8.538, "youngs_modulus_gpa": 159.91, "mean_coordination": 6.061, "mean_bond_length_angstrom": 2.06, "formation_energy_ev_per_atom": -3.616, "bulk_modulus_gpa": 152.114, "shear_modulus_gpa": 60.353, "failures": [], "structure_from_the_learned_potential": {"cubic_cell_side_angstrom": 10.663, "positions_angstrom": {"Hf": [[10.455, 5.635, 8.211], [4.308, 1.736, 7.809], [7.393, 8.27, 2.157], [6.078, 5.269, 2.502], [1.815, 2.174, 5.24], [7.877, 5.767, 10.604], [6.646, 0.248, 10.006], [5.308, 3.755, 10.199], [10.214, 1.614, 8.833], [9.313, 3.569, 3.406], [9.107, 9.126, 9.414], [2.867, 6.703, 0.166], [1.884, 6.863, 5.313], [9.113, 0.394, 1.715], [2.982, 4.777, 7.732], [8.222, 6.066, 5.037], [5.121, 6.931, 5.228], [6.27, 9.8, 6.778], [1.98, 1.266, 1.564], [9.317, 1.442, 5.676], [0.102, 6.367, 2.472], [2.964, 4.439, 2.574], [6.277, 1.978, 4.965], [0.725, 3.956, 0.018], [1.279, 10.103, 6.882], [3.35, 9.571, 9.151], [7.442, 3.908, 7.245], [4.103, 10.048, 4.356]], "O": [[6.482, 6.731, 1.17], [5.656, 8.955, 5.087], [5.61, 9.221, 2.528], [8.698, 0.826, 10.084], [8.709, 2.211, 7.552], [2.102, 10.336, 0.217], [6.971, 1.098, 1.321], [7.114, 4.35, 9.132], [8.975, 5.257, 6.912], [3.658, 3.255, 9.006], [1.644, 5.5, 1.285], [7.629, 9.279, 0.332], [1.883, 5.446, 9.371], [0.472, 1.437, 6.796], [0.274, 3.553, 8.661], [0.545, 8.211, 6.287], [5.852, 1.984, 9.269], [5.333, 0.902, 3.449], [9.972, 5.477, 4.223], [4.724, 2.374, 1.064], [3.317, 10.39, 2.431], [0.435, 1.918, 10.653], [10.292, 4.166, 1.827], [9.759, 5.186, 10.133], [2.634, 0.632, 8.232], [1.802, 5.586, 3.773], [4.326, 7.726, 9.461], [7.578, 9.863, 8.335], [8.666, 1.647, 3.315], [0.312, 7.886, 3.915], [8.722, 9.557, 2.862], [3.738, 8.009, 1.313], [1.248, 5.543, 6.803], [2.994, 3.053, 6.551], [6.032, 3.124, 3.18], [3.594, 6.043, 6.246], [1.224, 7.855, 1.466], [10.258, 9.567, 0.408], [8.01, 3.092, 5.292], [0.339, 0.785, 2.388], [5.651, 7.747, 7.195], [7.809, 4.86, 3.378], [4.798, 10.173, 0.15], [2.3, 3.162, 1.043], [5.133, 10.436, 8.357], [5.725, 2.901, 6.676], [6.689, 6.968, 3.785], [7.461, 0.479, 5.711], [4.806, 5.449, 8.652], [9.007, 6.874, 1.587], [6.982, 6.979, 9.267], [3.369, 8.088, 4.595], [4.466, 5.417, 3.68], [6.534, 5.475, 6.016], [1.784, 8.232, 9.777], [6.861, 4.247, 0.87], [2.635, 2.584, 3.453], [9.755, 7.418, 8.792], [10.187, 10.235, 5.325], [2.338, 0.217, 5.194], [4.222, 5.122, 0.935], [8.675, 7.988, 5.383], [4.865, 0.605, 5.959], [10.644, 2.788, 4.743], [2.807, 8.925, 7.356], [10.537, 10.239, 8.417]], "Si": [[5.504, 6.959, 8.633], [5.782, 1.857, 2.154], [4.368, 9.444, 1.539], [1.106, 9.03, 0.393], [10.116, 8.631, 5.082]]}}, "structure_relaxed_by_dft": {"cubic_cell_side_angstrom": 10.64, "positions_angstrom": {"Hf": [[10.444, 5.624, 8.188], [4.299, 1.734, 7.794], [7.371, 8.247, 2.169], [6.063, 5.262, 2.5], [1.802, 2.167, 5.232], [7.878, 5.749, 10.589], [6.623, 0.255, 9.977], [5.3, 3.757, 10.175], [10.203, 1.603, 8.813], [9.286, 3.552, 3.394], [9.078, 9.102, 9.399], [2.858, 6.685, 0.162], [1.875, 6.843, 5.294], [9.067, 0.373, 1.708], [2.983, 4.767, 7.702], [8.21, 6.044, 5.037], [5.112, 6.916, 5.22], [6.26, 9.783, 6.756], [1.972, 1.272, 1.562], [9.292, 1.442, 5.668], [0.108, 6.332, 2.458], [2.967, 4.417, 2.568], [6.263, 1.976, 4.951], [0.734, 3.947, 0.007], [1.275, 10.074, 6.863], [3.345, 9.555, 9.137], [7.424, 3.894, 7.237], [4.081, 10.016, 4.348]], "O": [[6.475, 6.72, 1.156], [5.641, 8.937, 5.072], [5.59, 9.202, 2.533], [8.692, 0.833, 10.07], [8.683, 2.203, 7.544], [2.103, 10.306, 0.22], [6.954, 1.101, 1.315], [7.1, 4.358, 9.121], [8.951, 5.24, 6.902], [3.647, 3.255, 8.987], [1.65, 5.474, 1.281], [7.627, 9.292, 0.367], [1.881, 5.434, 9.343], [0.474, 1.436, 6.786], [0.258, 3.556, 8.626], [0.546, 8.194, 6.244], [5.844, 1.993, 9.248], [5.32, 0.896, 3.445], [9.954, 5.448, 4.228], [4.7, 2.361, 1.057], [3.302, 10.379, 2.43], [0.472, 1.91, 10.609], [10.268, 4.155, 1.815], [9.76, 5.187, 10.116], [2.614, 0.634, 8.219], [1.797, 5.563, 3.756], [4.328, 7.72, 9.451], [7.555, 9.85, 8.326], [8.612, 1.637, 3.319], [0.293, 7.86, 3.879], [8.722, 9.516, 2.888], [3.723, 7.991, 1.315], [1.248, 5.515, 6.771], [3.001, 3.046, 6.525], [5.999, 3.129, 3.169], [3.584, 6.045, 6.24], [1.215, 7.813, 1.445], [10.232, 9.543, 0.409], [7.99, 3.099, 5.281], [0.313, 0.805, 2.371], [5.649, 7.732, 7.183], [7.789, 4.851, 3.376], [4.791, 10.152, 0.151], [2.305, 3.16, 1.035], [5.122, 10.426, 8.342], [5.715, 2.888, 6.671], [6.676, 6.956, 3.774], [7.445, 0.481, 5.701], [4.801, 5.444, 8.643], [8.983, 6.856, 1.589], [6.992, 6.987, 9.256], [3.353, 8.063, 4.568], [4.451, 5.408, 3.69], [6.51, 5.458, 6.005], [1.778, 8.208, 9.74], [6.857, 4.23, 0.877], [2.627, 2.558, 3.443], [9.743, 7.403, 8.774], [10.172, 10.224, 5.309], [2.326, 0.218, 5.184], [4.228, 5.106, 0.951], [8.65, 7.973, 5.381], [4.852, 0.603, 5.947], [10.614, 2.765, 4.723], [2.811, 8.902, 7.332], [10.507, 10.203, 8.396]], "Si": [[5.507, 6.954, 8.623], [5.758, 1.851, 2.149], [4.35, 9.427, 1.54], [1.103, 9.004, 0.386], [10.081, 8.625, 5.038]]}}, "run_times": ["melt and quench on the learned potential PET-MAD-S 1.6 (with VASP's single points, to correct its pressure), 6 runs (99 to 102 atoms): 6,690 to 10,860 s each on 4 vCPUs (AMD EPYC).", "r²SCAN+rVV10 relaxation in VASP, 6 runs (99 to 102 atoms): 252 to 539 s each on 16 vCPUs (AMD EPYC, Intel Xeon).", "r²SCAN response to a field in VASP, 4 runs (99 to 102 atoms): 1,582 to 2,140 s each on 16 vCPUs (AMD EPYC).", "r²SCAN+rVV10 force constants in VASP, 4 runs (99 to 102 atoms): 474 to 794 s each on 16 vCPUs (AMD EPYC, Intel Xeon).", "r²SCAN+rVV10 elastic constants in VASP, 6 runs (99 to 102 atoms): 864 to 1,486 s each on 16 vCPUs (AMD EPYC).", "HSE06 levels in VASP, 4 runs (99 to 102 atoms): 185 to 325 s each on 16 vCPUs (AMD EPYC, Intel Xeon).", "r²SCAN optical spectrum in VASP, 4 runs (99 to 102 atoms): 475 to 948 s each on 16 vCPUs (AMD EPYC, Intel Xeon)."]}